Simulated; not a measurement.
{"formula": "YRuIn", "space_group": "P-62m", "property": "relaxed structure and formation energy", "method": {"name": "r²SCAN", "program": "dft", "known_error": "On alloys and other crystals with few anions or none in our tests, it missed measured formation enthalpies by 0.05 eV per atom and volumes by 1.5% on average. Its competing phases and elements may have used any of our builds. Put on one zero, their energies agreed within 0.13 meV per atom in nine of ten, but about one magnetic run in fifty ended in another state."}, "notes": ["A learned potential took the relaxation's first steps, and DFT finished it. No distortion of lower symmetry was looked for, except any that an order of spins or orbitals brings, so the crystal may be unstable against one.", "The hull is built from a list of measured and predicted phases of these elements, in the same method. Most of those were relaxed by a learned potential and then loosely by DFT, which in a few left the potential's cell as it was.", "In our tests the cohesive energies of 22 transition metals missed by 0.4 eV per atom on average, and a compound carries its elements' errors in proportion.", "The states at the Fermi level are averaged over about 0.1 eV.", "A label such as Ru1 counts that element's sites, in the structure's order.", "The formation energy is relative to hcp Y (ferromagnetic in r²SCAN, unlike the real metal; the moments lower that metal by about 40 meV per Y atom), hcp Ru and tetragonal In.", "Our list of phases has no other structure of this formula, so none was compared."], "values": {"formation_energy_eV_per_atom": -0.402, "energy_above_hull_meV_per_atom": 67, "cohesive_energy_eV_per_atom": 4.67, "band_gap_eV": 0.0, "states_at_fermi_level_per_eV_per_atom": 0.84, "unenhanced_sommerfeld_coefficient_mJ_per_K2_per_mol_of_atoms": 1.97, "density_g_per_cm3": 8.0, "volume_Å3_per_atom": 21.1, "magnetic_order": "none", "dimensions_of_bonding": 3, "is_polar": false, "nearest_neighbours_Å": {"Ru–In": 2.75, "Y–Ru": 3.01}, "neighbours": {"Y": "5 Ru (4 at 3.01 and 1 at 3.02 Å) and 6 In (2 at 3.19 and 4 at 3.32 Å)", "Ru1": "6 In at 2.75 Å and 3 Y at 3.02 Å", "Ru2": "3 In at 2.80 Å and 6 Y at 3.01 Å", "In": "4 Ru (2 at 2.75 and 2 at 2.80 Å), 6 Y (2 at 3.19 and 4 at 3.32 Å) and 2 In at 3.28 Å"}, "shortest_distances_of_other_pairs_Å": {"Y–Y": 3.89}, "lowest_mixture_of_other_formulas": [{"formula": "Y3RuIn5", "space_group": "P-62m", "share_of_atoms": 0.6, "formation_energy_eV_per_atom": -0.573, "structure_is_by_analogy": true}, {"formula": "YRu2", "space_group": "P6_3/mmc", "share_of_atoms": 0.4, "formation_energy_eV_per_atom": -0.314, "structure_is_from": "the Materials Project"}], "energy_above_that_mixture_meV_per_atom": 67}, "structure": {"cell": {"a": 7.403, "c": 4.001}, "sites": [["Y", "3f", 0.408, 0, 0], ["Ru", "1a", 0, 0, 0], ["Ru", "2d", "1/3", "2/3", 0.5], ["In", "3g", 0.7445, 0, 0.5]], "relaxed_in": "r²SCAN", "before_relaxation": {"source": "a calculated one from the Alexandria database", "space_group": "P-62m", "cell": {"a": 7.478, "c": 3.987}, "sites": [["Y", "3f", 0.4077, 0, 0], ["Ru", "1a", 0, 0, 0], ["Ru", "2d", "1/3", "2/3", 0.5], ["In", "3g", 0.7426, 0, 0.5]]}}, "notes_on_the_results": {"notes": ["No lower state came from starting with parallel or opposed spins."]}, "run_times": {"relaxation_and_ground_state": ["The learned potential PET-MAD, first guess at the structure, which DFT may not use (9 atoms): 11 s on 4 vCPUs (AMD EPYC).", "r²SCAN single point, 15 runs: from 11 s (9 atoms, 225 k-points, light settings) to 96 s (18 atoms, 5×5×5 k-mesh, spin-polarised, light settings) on 4 vCPUs (AMD EPYC), summing to 6.5 min.", "r²SCAN single point, 8 runs (spin-polarised): from 17 s (18 atoms, 5×5×5 k-mesh, light settings) to 77 s (18 atoms, 180 k-points, light settings) on 16 vCPUs (AMD EPYC), summing to 4.7 min.", "r²SCAN relaxation (9 atoms, 225 k-points, 5 steps): 20 s on 4 vCPUs (AMD EPYC).", "r²SCAN single point with band energies (9 atoms, 270 k-points, bands at 120 k-points): 13 s on 16 vCPUs (AMD EPYC).", "Together these used 1.8 vCPU-hours."]}}